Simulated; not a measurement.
{"formula": "Y2MgInC", "space_group": "P4/mmm", "property": "electric field gradients and quadrupole couplings", "method": {"name": "r²SCAN", "program": "dft", "known_error": "In our tests on 74 crystals, 83 quadrupole couplings of various elements lay typically 10% from the measured ones, and within 25% four times in five, though small ones can be far off."}, "notes": ["The gradients are for atoms at rest. Vzz is the tensor's principal value of largest size. A coupling is the size of eQVzz/h, for the isotope's tabulated quadrupole moment Q (Stone, IAEA, INDC(NDS)-0833, 2021).", "Spin–orbit coupling is left out, which can move the gradients at and beside In. In our tests it moved some heavy elements' by next to nothing, and Bi's in Bi₂Se₃ by over half."], "caution": "Some of these results are doubtful; see the notes after them.", "structure": {"cell": {"a": 4.952, "c": 4.425}, "sites": [["Y", "2e", 0, 0.5, 0.5], ["Mg", "1a", 0, 0, 0], ["In", "1c", 0.5, 0.5, 0], ["C", "1b", 0, 0, 0.5]], "relaxed_in": "r²SCAN", "starting_structure": "a calculated one from the Alexandria database"}, "values": {"sites": {"Y": {"Vzz_1e21_V_per_m2": -20.5, "asymmetry": 0.06}, "Mg": {"Vzz_1e21_V_per_m2": -4.01, "asymmetry": 0.0, "isotope": "25Mg", "quadrupole_coupling_size_MHz": 19.3, "highest_NQR_line_MHz": 5.79}, "In": {"Vzz_1e21_V_per_m2": -3.84, "asymmetry": 0.0, "Vzz_axis": "along c", "isotope": "115In", "quadrupole_coupling_size_MHz": 71.7, "highest_NQR_line_MHz": 12.0}, "C": {"Vzz_1e21_V_per_m2": 2.16, "asymmetry": 0.0}}}, "ground_state": {"method": "r²SCAN", "program": "dft", "energy_above_hull_meV_per_atom": 71, "magnetic_order": "none"}, "notes_on_the_results": {"notes": ["By Löwdin's projections, In's p orbital along the axis of Vzz holds 0.90 electrons, and the two across it 0.97 each on average. These counts move charge from anions to cations, so they compare only between sites with like neighbours, and to about 0.03 electron. In our tests an imbalance of under 0.2 electron followed the gradient poorly.", "At Y, Mg and C, a coarser mesh of k-points may change the gradient by up to a quarter, or by 0.04 × 10²¹ V/m² where it is small."]}, "run_times": {"this_property": ["r²SCAN single point with electric field gradients, 2 runs (5 atoms): 15 s (1,620 k-points) and 23 s (3,718 k-points) on 4 vCPUs (AMD EPYC).", "r²SCAN single point (5 atoms, 784 k-points): 10 s on 4 vCPUs (AMD EPYC).", "Together these used 3.2 vCPU-minutes."]}}